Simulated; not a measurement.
{"formula": "Ba2Rh", "space_group": "P-3m1", "property": "electric field gradients and quadrupole couplings", "method": {"name": "r²SCAN+rVV10", "program": "dft", "known_error": "In our tests on 74 crystals, 83 quadrupole couplings of various elements lay typically 10% from the measured ones, and within 25% four times in five, though small ones can be far off."}, "notes": ["The gradients are for atoms at rest. Vzz is the tensor's principal value of largest size. A coupling is the size of eQVzz/h, for the isotope's tabulated quadrupole moment Q (Stone, IAEA, INDC(NDS)-0833, 2021)."], "caution": "Some of these results are doubtful; see the notes after them.", "values": {"sites": {"Ba": {"Vzz_1e21_V_per_m2": 4.07, "asymmetry": 0.0, "Vzz_axis": "along c", "isotope": "137Ba", "quadrupole_coupling_size_MHz": 23.2, "highest_NQR_line_MHz": 11.6}, "Rh": {"Vzz_1e21_V_per_m2": -2.8, "asymmetry": 0.0}}}, "structure": {"cell": {"a": 4.461, "c": 7.232}, "sites": [["Ba", "2d", "1/3", "2/3", 0.2217], ["Rh", "1a", 0, 0, 0]], "relaxed_in": "r²SCAN+rVV10", "starting_structure": "a calculated one from the Alexandria database"}, "ground_state": {"method": "r²SCAN+rVV10", "program": "dft", "energy_above_hull_meV_per_atom": 54, "magnetic_order": "none"}, "notes_on_the_results": {"notes": ["At Rh, a coarser mesh of k-points may change the gradient by up to a quarter, or by 0.04 × 10²¹ V/m² where it is small.", "The remaining notes are on the crystal's structure and ground state.", "Another structure of this formula, one built by analogy in space group Fm-3m, lies 30 meV per atom below the crystal."]}, "run_times": {"this_property": ["r²SCAN+rVV10 single point with electric field gradients, 2 runs (3 atoms): 14 s (3,600 k-points) and 27 s (10,000 k-points) on 16 vCPUs."]}}